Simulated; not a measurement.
{"formula": "V3SIBr6", "space_group": "Cm", "property": "magnetic ordering temperature, exchange couplings and magnons", "method": {"name": "r²SCAN+U+rVV10 (U = 1 eV on V) fit to collinear orders' energies, with a classical Monte Carlo", "program": "The DFT code and UppASD 6.0.2", "known_error": "On oxides and fluorides with a U it was mostly too low, and came within a quarter of the measured ordering temperature for 7 of 9 in our first test but only 1 of 11 in a second, where it gave 0.1 to 2 times the measured one, and it was far too high for a ferromagnetic iodide."}, "notes": ["These values belong to the calculated collinear order, which may well not be the real one, and another order would have others.", "The couplings are from the energies of collinear orders, with the relaxed crystal held. 23 runs were made, in cells of up to 44 atoms. The k-meshes have 18 to 36 points.", "The Curie–Weiss temperature is much rougher than an ordering temperature, and can have the wrong sign where couplings compete.", "A coupling's neighbours are the number of such pairs that an atom of its first site has, on average.", "With the same couplings, quantum spins S would have mean-field and Curie–Weiss temperatures (S + 1)/S times as large as these classical ones.", "With a U the couplings and magnons may still be too strong. Classical spins order too low, which can hide that in the temperature.", "An element's sites are numbered as they come in the structure.", "The values leave out spin–orbit coupling.", "The remaining notes are on the crystal's structure and ground state.", "In our tests on five chlorides and bromides, the gap in r²SCAN with a U was up to 1.5 eV too narrow.", "r²SCAN+U+rVV10 can choose the wrong magnetic order, or give one to a crystal that really has none.", "With a U, an order of the d orbitals can distort a crystal far more than it really does."], "caution": "The crystal's structure or ground state is in some doubt; see the notes after the results.", "structure": {"cell": {"a": 13.011, "b": 7.313, "c": 6.175, "beta": 90.67}, "sites": [["V", "2a", 0, 0, 0], ["V", "4b", 0.2417, 0.2313, 0.9934], ["S", "2a", 0.16, 0, 0.7942], ["I", "2a", 0.8279, 0, 0.2737], ["Br", "2a", 0.3247, 0, 0.2477], ["Br", "2a", 0.6649, 0, 0.7781], ["Br", "4b", 0.0813, 0.2417, 0.2377], ["Br", "4b", 0.4109, 0.2528, 0.7781]], "relaxed_in": "r²SCAN+U+rVV10 (U = 1 eV on V)", "starting_structure": "a calculated one, made by putting other elements into a structure from the Materials Project or the Crystallography Open Database and relaxing it with the learned potential PET-OMat"}, "values": {"curie_temperature_K": 47, "mean_field_temperature_K": 112, "curie_weiss_temperature_K": 111, "model_keeps_the_order": true, "magnon_bandwidth_meV": 52, "spin_wave_stiffness_meV_Å2": 43, "exchange_stiffness_pJ_per_m": 0.35, "mean_spins_with_what_they_induce_μB": {"V2": 2.0, "V1": 2.0}, "chief_couplings": [{"pair": "V2–V2", "distance_Å": 3.38, "neighbours": 1, "J_meV": 18.1}, {"pair": "V2–V2", "distance_Å": 3.93, "neighbours": 1, "J_meV": 1.5}, {"pair": "V2–V2", "distance_Å": 6.17, "neighbours": 2, "J_meV": 0.14}, {"pair": "V2–V2", "distance_Å": 6.51, "neighbours": 2, "J_meV": -0.24}, {"pair": "V2–V2", "distance_Å": 7.04, "neighbours": 2, "J_meV": 0.25}, {"pair": "V2–V2", "distance_Å": 7.32, "neighbours": 2, "J_meV": -0.5}, {"pair": "V2–V2", "distance_Å": 7.32, "neighbours": 2, "J_meV": 0.21}, {"pair": "V2–V2", "distance_Å": 7.46, "neighbours": 2, "J_meV": -0.39}, {"pair": "V2–V1", "distance_Å": 3.57, "neighbours": 1, "J_meV": 6.4}, {"pair": "V2–V1", "distance_Å": 3.89, "neighbours": 1, "J_meV": 4.7}, {"pair": "V2–V1", "distance_Å": 6.32, "neighbours": 1, "J_meV": 0.6}, {"pair": "V2–V1", "distance_Å": 6.44, "neighbours": 1, "J_meV": 0.49}, {"pair": "V2–V1", "distance_Å": 7.3, "neighbours": 1, "J_meV": 0.06}, {"pair": "V1–V1", "distance_Å": 6.17, "neighbours": 2, "J_meV": 0.24}]}, "ground_state": {"method": "r²SCAN+U+rVV10", "program": "dft", "energy_above_hull_meV_per_atom": 42, "magnetic_order": "ferromagnetic", "kind_of_order_is_decided_in_this_method": false}, "notes_on_the_results": {"notes": ["They are fitted to E = −Σ J e·e over pairs of unit vectors, so a positive J favours parallel spins. There are 16 couplings, out to 7.5 Å, which take in those of longer bonds. Of the couplings, 2 are too small to tell from none, and taken as none. The fit has no separate term for 4 bonds within that reach, the shortest at 7.20 Å, so their couplings are either missing or taken in by others. The fit misses the energies by 0.05 meV per spin, where those energies span 22 meV per spin.", "All of one atom's couplings add up to: V2 +30.6, V1 +24.9 meV.", "In the model this order is stable against every small turn, so no spiral, canting or other order lies lower.", "The magnons are from linear spin-wave theory without anisotropy. Their stiffness is the geometric mean of three principal values that run from 20 to 67 meV Å².", "The remaining notes are on the crystal's structure and ground state.", "The crystal's relaxation began in space group P3m1 with 11 atoms in the primitive cell, and didn't keep that symmetry.", "The magnetic order is undecided, since an order that lay near or below parallel spins in rougher runs has no final run on this structure."]}, "run_times": {"this_property": ["r²SCAN+U+rVV10 single point, 23 runs (spin-polarised): from 15 s (22 atoms, 36 k-points) to 4.3 min (44 atoms, 18 k-points) on 16 vCPUs, summing to 36 min.", "UppASD, classical Heisenberg Monte Carlo temperature scan with the model's ground state and spin waves (6 spins and 50 couplings per cell, supercells of some thousands of spins): 26 s on 16 vCPUs (Intel Xeon).", "Together these used 9.6 vCPU-hours."]}}